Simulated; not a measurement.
{"formula": "MnPd2Cu2Au", "space_group": "Pmc2_1", "property": "Bader charges", "method": {"name": "r²SCAN, with Bader's analysis of the density", "program": "our DFT code", "known_error": "In our tests on over 100 crystals, our DFT code's and VASP's mean charges of an element differed by 0.01 e in the median, and by about 0.3 e at most, in perchlorates, where our DFT code's match a calculation with all the electrons."}, "notes": ["Sites are numbered by element in the order of the structure's list, and are given only where an element's atoms differ by 0.05 e or more.", "A Bader charge is not an oxidation state: in a salt it's usually smaller, and in an alloy it also counts how the atoms share the space.", "Our own script averages the atoms' charges, and gives any maximum of the density on a bond between two like atoms of a non-metal or metalloid to those atoms.", "Electrons between the atoms, as in an electride, count as an atom's unless the density has a maximum there.", "The values leave out spin–orbit coupling.", "The remaining notes are on the crystal's structure and ground state.", "r²SCAN can give a metal moments that are too large, or that the real one lacks, and can choose the wrong order."], "structure": {"cell": {"a": 3.768, "b": 8.196, "c": 5.527}, "sites": [["Mn", "2a", 0, 0.0056, 0], ["Pd", "2a", 0, 0.3545, -0.0014], ["Pd", "2b", 0.5, 0.1696, 0.7483], ["Cu", "2a", 0, 0.3372, 0.5074], ["Cu", "2b", 0.5, 0.4961, 0.7493], ["Au", "2b", 0.5, 0.1772, 0.2546]], "relaxed_in": "r²SCAN", "starting_structure": "a calculated one from the Alexandria database"}, "values": {"mean_charges_e": {"Mn": 0.91, "Pd": -0.35, "Cu": 0.21, "Au": -0.62}, "charges_of_unlike_sites_e": {"Pd1": -0.29, "Pd2": -0.41}, "mean_basin_volumes_Å3": {"Mn": 10.9, "Pd": 16.2, "Cu": 11.7, "Au": 18.8}}, "ground_state": {"method": "r²SCAN", "program": "our DFT code", "energy_above_hull_meV_per_atom": 51, "magnetic_order": "antiferromagnetic"}, "run_times": {"this_property": ["Our DFT code, r²SCAN single point with Bader charges (24 atoms, 280 k-points, spin-polarised): 6.9 min on 16 vCPUs (Intel Xeon)."]}}